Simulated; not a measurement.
{"formula": "AgCuV2O6", "space_group": "C2/c", "property": "orbital make-up of the electronic states", "method": {"name": "r²SCAN, with Löwdin's projections of the states", "program": "our DFT code", "known_error": "In our tests on 61 crystals, our DFT code and VASP agreed within 0.05 eV on a centre and 1 point on a share nine times in ten, but another choice of orbitals often changes a share by 10 to 60% of itself, and typically moves a centre by 0.1 eV, or by 0.3 for an early metal's d and 0.7 for a metal's p."}, "notes": ["Our DFT code projects the states on free atoms' orbitals, made orthogonal by Löwdin's method, and our own script averages over energy, so counts and shares are approximate.", "A shell's centre is the mean energy of the middle 80% of its filled states, over all its element's atoms, and its marks are the means around their 10% and 90% points. Its count includes its share of the bonds, so a formally empty shell has one too.", "What a shell has below the lowest energy that is counted, as in the 2s bands of N, O and F, is left out, so its count can be short.", "Energies are from the valence-band top, and states are counted down to −12 eV. A shell may have gaps between its marks, so its centre is a mean and needn't be a level. Weight in a distant band can pull a mark far out, and the centre too.", "The shares of the highest filled and the lowest empty state are means over any states that are degenerate with them. Those within 0.3 eV can differ, since a flatter band nearby can outweigh that state.", "The rest of the states lies in shells that aren't named, such as most elements' outer s, or in no orbital, as between the atoms. Most metals' empty p shells aren't projected on, so their neighbours' counts and shares take in part of that weight.", "The remaining notes are on the crystal's structure and ground state.", "r²SCAN binds monovalent Cu in oxides too weakly against divalent Cu and the metal, by about 0.1 eV for each Cu atom in our test against measurement. So it makes Cu₂O unstable against CuO and Cu, though the real one is stable.", "r²SCAN puts Cu's and Ag's filled d levels too high, so such a compound's gap is typically 0.8 to 1.5 eV too narrow, and can close."], "values": {"filled_shells": {"Ag 4d": {"electrons_per_atom": 9.8, "centre_eV": -2.44, "lower_mark_eV": -4.7, "upper_mark_eV": -1.4}, "Cu 3d": {"electrons_per_atom": 9.6, "centre_eV": -0.84, "lower_mark_eV": -3.6, "upper_mark_eV": -0.2}, "V 3d": {"electrons_per_atom": 3.0, "centre_eV": -5.06, "lower_mark_eV": -6.3, "upper_mark_eV": -1.2}, "O 2p": {"electrons_per_atom": 4.8, "centre_eV": -4.64, "lower_mark_eV": -6.2, "upper_mark_eV": -2.5}}, "shares_within_0.3_eV_of_the_valence_band_top_percent": {"Cu 3d": 67, "O 2p": 14, "V 3d": 11, "Ag 4d": 1, "the rest": 7}, "shares_within_0.3_eV_of_the_conduction_band_bottom_percent": {"V 3d": 71, "O 2p": 20, "Cu 3d": 2, "Ag 4d": 1, "the rest": 5}, "shares_of_the_highest_filled_state_percent": {"Cu 3d": 69, "O 2p": 17, "V 3d": 8, "the rest": 6}, "shares_of_the_lowest_empty_state_percent": {"V 3d": 75, "O 2p": 17, "Cu 3d": 2, "the rest": 5}}, "structure": {"cell": {"a": 10.315, "b": 9.993, "c": 5.7, "beta": 111.83}, "sites": [["Ag", "4e", 0, 0.0902, 0.25], ["Cu", "4e", 0, 0.7768, 0.25], ["V", "8f", 0.1795, 0.4131, 0.2035], ["O", "8f", 0.1122, 0.2629, 0.0914], ["O", "8f", 0.1458, 0.0963, 0.6837], ["O", "8f", 0.1321, 0.4619, 0.4626]], "relaxed_in": "r²SCAN", "starting_structure": "a calculated one from the Alexandria database"}, "ground_state": {"method": "r²SCAN", "program": "our DFT code", "energy_above_hull_meV_per_atom": 23, "magnetic_order": "none"}, "run_times": {"this_property": ["Our DFT code, r²SCAN single point with density of states (20 atoms, 80 k-points, 704-point k-mesh for the density of states): 39 s on 16 vCPUs (AMD EPYC)."]}}